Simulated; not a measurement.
{"formula": "CsRbAgBi", "space_group": "P2_1/m", "property": "spin–orbit splittings at the band edges", "method": {"name": "r²SCAN with spin–orbit coupling", "program": "dft", "known_error": "In our tests on 11 semiconductors with no atom heavier than tellurium, r²SCAN's split-off energies were typically 5% under the measured ones (in Carrier and Wei, arXiv:cond-mat/0403409), while its gaps are usually too narrow, and its spin splittings have had only one test against measurement (Sakano et al., arXiv:1205.3005)."}, "notes": ["The bands, and so the gap, were made self-consistent with spin–orbit coupling, with no atom moved.", "The crystal has an inversion, which with time reversal keeps every level twofold, so no band's spins are split.", "Coordinates of k are in the reciprocal axes of the conventional cell.", "The remaining notes are on the crystal's structure and ground state.", "The gap in r²SCAN+rVV10 is typically 20 to 30% too narrow, by our tests.", "With spin–orbit coupling a gap in r²SCAN+rVV10 is usually too narrow, so it needn't be nearer the real one than the gap without."], "structure": {"cell": {"a": 6.688, "b": 6.657, "c": 7.573, "beta": 106.71}, "sites": [["Cs", "2e", 0.4543, 0.25, 0.8337], ["Rb", "2e", 0.8114, 0.25, 0.5118], ["Ag", "2a", 0, 0, 0], ["Bi", "2e", 0.2353, 0.25, 0.2729]], "relaxed_in": "r²SCAN+rVV10", "starting_structure": "a calculated one from the Open Quantum Materials Database"}, "values": {"r²SCAN_gap_without_the_coupling_eV": 1.28, "r²SCAN_gap_with_the_coupling_eV": 1.05, "valence_top_at": "near k = (0.19, 0.4, 0.24)", "conduction_bottom_at": "Γ", "valence_spin_splitting_meV": 0, "valence_spin_splitting_coefficient_α_eV_Å": 0, "conduction_spin_splitting_meV": 0, "conduction_spin_splitting_coefficient_α_eV_Å": 0}, "ground_state": {"method": "r²SCAN+rVV10", "program": "dft", "energy_above_hull_meV_per_atom": 0, "magnetic_order": "none"}, "notes_on_the_results": {"notes": ["Without the coupling, neither edge is a threefold level that lies clear of the other bands, so no split-off energy is given."]}, "run_times": {"this_property": ["r²SCAN single point, 2 runs (8 atoms): 12 s (30 k-points) and 26 s (120 k-points) on 4 vCPUs (Intel Xeon).", "r²SCAN single point with band energies, 2 runs (8 atoms, 30 k-points): 10 s (bands at 5 k-points) and 34 s (bands at 75 k-points) on 4 vCPUs (Intel Xeon).", "r²SCAN+SOC single point with band energies (8 atoms, 30 k-points, with a search for the band edges over many further k-points): 24 s on 16 vCPUs (Intel Xeon).", "Together these used 12 vCPU-minutes."]}}